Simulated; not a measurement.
{"formula": "Cs4VTe4", "space_group": "P4_2/nmc", "property": "Bader charges", "method": {"name": "r²SCAN+rVV10, with Bader's analysis of the density", "program": "our DFT code", "known_error": "In our tests on over 100 crystals, our DFT code's and VASP's mean charges of an element differed by 0.01 e in the median, and by about 0.3 e at most, in perchlorates, where our DFT code's match a calculation with all the electrons."}, "notes": ["A Bader charge is not an oxidation state: in a salt it's usually smaller, and in an alloy it also counts how the atoms share the space.", "Our own script averages the atoms' charges, and gives any maximum of the density on a bond between two like atoms of a non-metal or metalloid to those atoms.", "The values leave out spin–orbit coupling.", "The remaining notes are on the crystal's structure and ground state.", "Without a U, the gap in r²SCAN+rVV10 of a compound with moments on an open d shell can be several times too narrow.", "r²SCAN+rVV10 can choose the wrong magnetic order, or give one to a crystal that really has none."], "caution": "The crystal's structure or ground state is in some doubt; see the notes after the results.", "structure": {"origin_choice": 2, "cell": {"a": 10.529, "c": 7.835}, "sites": [["Cs", "8g", 0.25, 0.0285, 0.5899], ["V", "2a", 0.75, 0.25, 0.75], ["Te", "8g", 0.25, 0.5438, 0.0741]], "relaxed_in": "r²SCAN+rVV10", "starting_structure": "a calculated one from the Alexandria database"}, "values": {"mean_charges_e": {"Cs": 0.77, "V": 1.2, "Te": -1.07}, "mean_basin_volumes_Å3": {"Cs": 43.2, "V": 13.1, "Te": 59.4}}, "ground_state": {"method": "r²SCAN+rVV10", "program": "our DFT code", "energy_above_hull_meV_per_atom": 11, "magnetic_order": "ferromagnetic", "kind_of_order_is_decided_in_this_method": false}, "notes_on_the_results": {"notes": ["The basins leave out 3% of the cell, where the density is under 0.001 electrons per bohr³.", "The remaining notes are on the crystal's structure and ground state.", "The magnetic order is undecided, since the lowest states are too close to rank with confidence. The spins lie 7.8 Å or more apart and hardly couple, so they would be paramagnetic at all but the lowest temperatures.", "The gap depends on the order: in r²SCAN+rVV10 and on the same k-points, another state, with opposed spins and no net moment, has a gap that is 0.13 eV wider."]}, "run_times": {"this_property": ["Our DFT code, r²SCAN+rVV10 single point with Bader charges (18 atoms, 48 k-points, spin-polarised): 56 s on 16 vCPUs (AMD EPYC)."]}}